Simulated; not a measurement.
{"material": "Ir(111) on Zr-ended SrZrO₃(010) (orthorhombic perovskite structure)", "family": "metal films on oxides and halides", "design": {"metal": "Ir(111)", "substrate": "SrZrO3(010):Zr"}, "interface": "Ir(111) on Zr-ended SrZrO₃(010) (orthorhombic perovskite structure)", "metal_structure": "fcc", "model": "A clean film on a clean face, at 0 K. It is strained to a common cell with at least six of its atoms to a layer, and never to a smaller one or a multiple of that, even where the two lattices match, so it usually meets the face at many different sites. The work of adhesion is the work to part them, or twice the metal's surface energy if that is less. The contact angle follows from it by the Young–Dupré equation.", "method": "r²SCAN+rVV10 with PAW at 450 eV, in the DFT code. The learned potential PET-MAD searched for the face's reconstruction and the film's placing, and DFT relaxed the lowest that it found, with the ceramic's lower half held and the film's outer layers rigid. There is no dipole correction. Each material's crystal and surface energy, and an insulator's band edges, were calculated once beforehand, and aren't among this design's timed runs.", "check_against_measurements": {"summary": "The work of adhesion was compared with published wetting, mostly read at second hand (Harding 1970, Ogino 1973, Li 1992, Gladkikh 2015, and others). Nearly all is of liquid drops, whose works were divided by 0.78, the median ratio of the liquids' measured tensions to the calculated surface energies. On 46 pairs, changes were 0.73 J/m² off, against 0.84 for predicting none, but changes of substrate alone were no better than predicting none, and Fe, Co and Ni on silica came out about 1 J/m² too low. So the least change is supported only for a change of metal. A single contact angle, fitted to all pairs, does better, at 0.60. Pairs that reacted in the laboratory were left out, though some are allowed here, such as Ti on MgO. The angle was not scored, and the height and the barrier are unchecked. Three pairs that were found later, on Y₂O₃ and BaTiO₃, were missed by 0.4 to 0.6 J/m², and leave those figures nearly as they are. Only 16 of the listed crystals were compared, so the rest are unchecked, as are films of Sb, Bi and compounds.", "properties": {"work of adhesion": {"bar": "missed, with an error in a change of 0.73 J/m² where at most 0.45 was allowed, and 73% of signs right where 80% were needed", "least_change_taken_as_resolved": "0.8 J/m²"}}, "failed": {"a work of adhesion's change between two substrates": "an error in a change of 0.68 J/m², against a bar of 0.45 and 0.60 for predicting no change"}}, "known_limit": "The work to part is the strained film's, while the metal's surface energy is the unstrained one. The contact angle, the cap on the work of adhesion and any interface energy therefore mix the two, and may be biased where the strain changes the film's area by over 5%, as it does in this cell. The size of that bias wasn't calculated.", "warnings": ["This face's ending names its highest atoms, or an ionic crystal's highest cation, which needn't make up its whole outer plane."], "work_of_adhesion_J_per_m2": 1.55, "work_to_part_J_per_m2": 1.55, "work_to_part_before_sides_relax_J_per_m2": 2.22, "work_to_part_by_PET_MAD_J_per_m2": 1.04, "given_back_as_sides_relax_J_per_m2": {"film": 0.14, "ceramic": 0.53}, "contact_angle_degrees": 118, "metal_surface_energy_J_per_m2": 2.91, "ceramic_surface_energy_mean_of_both_faces_J_per_m2": 1.45, "first_layer_above_highest_ceramic_atom_angstrom": 2.15, "first_layer_to_nearest_ceramic_atom": {"Ir–Sr": {"least_angstrom": 4.55, "mean_angstrom": 4.83, "film_atoms": 15, "film_atoms_near_the_least": 11, "near_means_within_angstrom": 0.35}, "Ir–O": {"least_angstrom": 2.09, "mean_angstrom": 2.81, "film_atoms": 15, "film_atoms_near_the_least": 5, "near_means_within_angstrom": 0.35}, "Ir–Zr": {"least_angstrom": 2.79, "mean_angstrom": 3.13, "film_atoms": 15, "film_atoms_near_the_least": 8, "near_means_within_angstrom": 0.35}}, "in_the_top_angstrom_of_a_cell_of_the_bare_face": "4 O and 2 Zr", "area_angstrom2": 100.9, "film_principal_strains": [0.0485, 0.008], "angle_as_laid_between_film_shortest_in_plane_bond_and_face_shortest_repeat_degrees": 15.8, "k_mesh": [3, 2, 1], "electron_barrier_with_HSE06_edges_eV": 2.56, "ceramic_HSE06_gap_on_its_mesh_eV": 5.34, "barrier_range_over_the_middle_atoms_eV": 0.58, "barrier_definition": "The bulk's HSE06 conduction edge, lined up on the electrostatic potential at the slab's middle atoms, less the slab's r²SCAN+rVV10 Fermi level. The range is the span of those atoms' line-ups. That span is between single sites of a thin, relaxed slab, and isn't the mean's error. In 173 test designs the innermost atoms alone moved the mean by at most about 0.25 eV.", "bulk_HSE06_and_r2SCAN_edges_seconds_on_16_CPUs": 61, "crystals": ["SrZrO₃ is indexed in Pnma, with a = 5.824 Å, b = 8.187 Å, c = 5.776 Å, as DFT relaxed it. It started from the Crystallography Open Database's entry 1528398, which PET-MAD relaxed first."], "structure_relaxed_by_PET_MAD": {"cell_angstrom": [[5.776, 5.824, 0.0], [-11.552, 5.824, 0.0], [0.0, 0.0, 26.232]], "elements": ["Sr", "Sr", "Sr", "Sr", "Sr", "Sr", "O", "O", "O", "O", "O", "O", "O", "O", "O", "O", "O", "O", "Zr", "Zr", "Zr", "Zr", "Zr", "Zr", "O", "O", "O", "O", "O", "O", "Sr", "Sr", "Sr", "Sr", "Sr", "Sr", "O", "O", "O", "O", "O", "O", "O", "O", "O", "O", "O", "O", "Zr", "Zr", "Zr", "Zr", "Zr", "Zr", "O", "O", "O", "O", "O", "O", "Ir", "Ir", "Ir", "Ir", "Ir", "Ir", "Ir", "Ir", "Ir", "Ir", "Ir", "Ir", "Ir", "Ir", "Ir", "Ir", "Ir", "Ir", "Ir", "Ir", "Ir", "Ir", "Ir", "Ir", "Ir", "Ir", "Ir", "Ir", "Ir", "Ir", "Ir", "Ir", "Ir", "Ir", "Ir", "Ir", "Ir", "Ir", "Ir", "Ir", "Ir", "Ir", "Ir", "Ir", "Ir", "Ir", "Ir", "Ir", "Ir", "Ir", "Ir", "Ir", "Ir", "Ir", "Ir", "Ir", "Ir", "Ir", "Ir", "Ir"], "positions_angstrom": [[-2.788, 6.077, 5.641], [-8.565, 6.077, 5.641], [2.988, 6.077, 5.641], [-5.876, 8.989, 5.641], [-0.1, 3.165, 5.641], [-5.876, 3.165, 5.641], [-2.477, 8.567, 5.5], [-8.253, 8.567, 5.5], [-2.477, 2.742, 5.5], [-6.187, 5.655, 5.5], [5.365, 5.655, 5.5], [-0.411, 5.655, 5.5], [-4.083, 10.456, 7.201], [1.693, 4.632, 7.201], [-4.083, 4.632, 7.201], [-4.581, 7.544, 7.201], [1.195, 1.72, 7.201], [1.195, 7.544, 7.201], [-2.894, 8.767, 7.485], [2.882, 2.943, 7.485], [-2.894, 2.943, 7.485], [-5.77, 5.855, 7.485], [0.006, 0.031, 7.485], [0.006, 5.855, 7.485], [-1.654, 7.069, 7.846], [-7.43, 7.069, 7.846], [-1.654, 1.245, 7.846], [-7.01, 4.157, 7.846], [-7.01, 9.982, 7.846], [-1.234, 4.157, 7.846], [-8.651, 5.74, 9.654], [2.943, 5.65, 9.586], [-2.843, 5.649, 9.63], [-0.043, 8.605, 9.614], [-5.803, 8.72, 9.654], [-0.013, 2.728, 9.601], [-3.342, 8.859, 9.61], [2.46, 3.108, 9.578], [-3.343, 3.0, 9.612], [-5.304, 5.849, 9.626], [-11.157, 5.688, 9.558], [0.475, 5.95, 9.602], [-7.161, 4.32, 11.16], [-7.211, 10.138, 11.219], [-1.281, 4.236, 11.148], [-1.558, 7.188, 11.067], [-7.194, 7.269, 11.233], [-1.539, 1.329, 11.1], [-5.785, 5.805, 11.613], [-11.594, 5.794, 11.596], [-0.058, 5.836, 11.581], [-2.83, 8.685, 11.6], [2.893, 2.881, 11.599], [-2.822, 2.859, 11.595], [-4.259, 7.196, 12.005], [1.426, 1.444, 11.422], [1.075, 7.673, 11.982], [-4.475, 10.004, 11.994], [1.62, 4.676, 12.014], [-3.986, 4.536, 12.044], [-10.117, 11.04, 14.088], [-8.205, 13.06, 14.232], [-10.911, 13.767, 14.05], [-13.575, 14.686, 14.276], [-16.315, 15.537, 14.083], [-7.455, 10.378, 14.215], [-6.366, 15.003, 14.224], [-9.165, 15.961, 14.057], [-11.795, 16.589, 14.28], [-14.382, 17.405, 14.269], [-5.583, 12.384, 14.29], [-12.865, 11.92, 14.234], [-15.617, 12.811, 14.095], [-12.552, 19.331, 14.215], [-3.638, 14.223, 14.305], [-9.019, 9.993, 16.387], [-7.089, 11.927, 16.409], [-9.802, 12.675, 16.302], [-12.449, 13.476, 16.352], [-15.2, 14.268, 16.333], [-17.839, 15.051, 16.334], [-5.238, 13.931, 16.428], [-7.934, 14.721, 16.336], [-10.555, 15.384, 16.333], [-13.285, 16.227, 16.426], [-15.962, 16.987, 16.381], [-11.728, 10.78, 16.346], [-8.703, 17.406, 16.326], [-11.324, 18.172, 16.365], [-14.028, 18.933, 16.414], [-7.896, 8.848, 18.518], [-5.97, 10.79, 18.518], [-8.666, 11.566, 18.518], [-11.361, 12.343, 18.518], [-14.057, 13.12, 18.518], [-16.752, 13.896, 18.518], [-4.045, 12.731, 18.518], [-6.74, 13.508, 18.518], [-9.436, 14.284, 18.518], [-12.131, 15.061, 18.518], [-14.827, 15.838, 18.518], [-4.815, 15.449, 18.518], [-7.51, 16.226, 18.518], [-10.206, 17.003, 18.518], [-12.902, 17.779, 18.518], [-10.206, 11.178, 20.732], [-8.281, 13.12, 20.732], [-10.976, 13.896, 20.732], [-13.672, 14.673, 20.732], [-16.367, 15.449, 20.732], [-7.51, 10.402, 20.732], [-6.355, 15.061, 20.732], [-9.051, 15.838, 20.732], [-11.746, 16.614, 20.732], [-14.442, 17.391, 20.732], [-5.585, 12.343, 20.732], [-12.902, 11.955, 20.732], [-15.597, 12.731, 20.732], [-12.516, 19.332, 20.732], [-3.66, 14.284, 20.732]]}, "structure_relaxed_by_DFT": {"cell_angstrom": [[5.776, 5.824, 0.0], [-11.552, 5.824, 0.0], [0.0, 0.0, 26.232]], "elements": ["Sr", "Sr", "Sr", "Sr", "Sr", "Sr", "O", "O", "O", "O", "O", "O", "O", "O", "O", "O", "O", "O", "Zr", "Zr", "Zr", "Zr", "Zr", "Zr", "O", "O", "O", "O", "O", "O", "Sr", "Sr", "Sr", "Sr", "Sr", "Sr", "O", "O", "O", "O", "O", "O", "O", "O", "O", "O", "O", "O", "Zr", "Zr", "Zr", "Zr", "Zr", "Zr", "O", "O", "O", "O", "O", "O", "Ir", "Ir", "Ir", "Ir", "Ir", "Ir", "Ir", "Ir", "Ir", "Ir", "Ir", "Ir", "Ir", "Ir", "Ir", "Ir", "Ir", "Ir", "Ir", "Ir", "Ir", "Ir", "Ir", "Ir", "Ir", "Ir", "Ir", "Ir", "Ir", "Ir", "Ir", "Ir", "Ir", "Ir", "Ir", "Ir", "Ir", "Ir", "Ir", "Ir", "Ir", "Ir", "Ir", "Ir", "Ir", "Ir", "Ir", "Ir", "Ir", "Ir", "Ir", "Ir", "Ir", "Ir", "Ir", "Ir", "Ir", "Ir", "Ir", "Ir"], "positions_angstrom": [[-2.788, 6.077, 5.641], [-8.565, 6.077, 5.641], [2.988, 6.077, 5.641], [-5.876, 8.989, 5.641], [-0.1, 3.165, 5.641], [-5.876, 3.165, 5.641], [-2.477, 8.567, 5.5], [-8.253, 8.567, 5.5], [-2.477, 2.742, 5.5], [-6.187, 5.655, 5.5], [5.365, 5.655, 5.5], [-0.411, 5.655, 5.5], [-4.083, 10.456, 7.201], [1.693, 4.632, 7.201], [-4.083, 4.632, 7.201], [-4.581, 7.544, 7.201], [1.195, 1.72, 7.201], [1.195, 7.544, 7.201], [-2.894, 8.767, 7.485], [2.882, 2.943, 7.485], [-2.894, 2.943, 7.485], [-5.77, 5.855, 7.485], [0.006, 0.031, 7.485], [0.006, 5.855, 7.485], [-1.654, 7.069, 7.846], [-7.43, 7.069, 7.846], [-1.654, 1.245, 7.846], [-7.01, 4.157, 7.846], [-7.01, 9.982, 7.846], [-1.234, 4.157, 7.846], [-8.647, 5.728, 9.629], [2.94, 5.644, 9.57], [-2.84, 5.625, 9.601], [-0.038, 8.586, 9.577], [-5.812, 8.716, 9.64], [-0.01, 2.731, 9.577], [-3.367, 8.861, 9.603], [2.468, 3.12, 9.577], [-3.352, 2.985, 9.611], [-5.287, 5.864, 9.615], [-11.146, 5.64, 9.557], [0.487, 5.939, 9.599], [-7.143, 4.305, 11.11], [-7.211, 10.137, 11.261], [-1.273, 4.211, 11.143], [-1.559, 7.173, 11.019], [-7.179, 7.271, 11.263], [-1.536, 1.321, 11.073], [-5.771, 5.779, 11.576], [-11.582, 5.798, 11.562], [-0.073, 5.826, 11.557], [-2.814, 8.674, 11.557], [2.884, 2.877, 11.576], [-2.825, 2.837, 11.576], [-4.245, 7.186, 12.002], [1.425, 1.449, 11.389], [1.058, 7.68, 11.972], [-4.469, 9.99, 12.001], [1.632, 4.707, 11.986], [-3.964, 4.535, 12.001], [-10.106, 11.05, 14.054], [-8.177, 13.034, 14.176], [-10.897, 13.773, 14.028], [-13.57, 14.694, 14.226], [-16.31, 15.521, 14.073], [-7.448, 10.394, 14.154], [-6.337, 15.001, 14.16], [-9.17, 15.985, 14.03], [-11.795, 16.604, 14.232], [-14.386, 17.406, 14.211], [-5.568, 12.385, 14.241], [-12.897, 11.933, 14.172], [-15.596, 12.809, 14.073], [-12.544, 19.332, 14.161], [-3.648, 14.202, 14.25], [-9.029, 10.002, 16.32], [-7.095, 11.911, 16.349], [-9.818, 12.684, 16.24], [-12.449, 13.47, 16.292], [-15.213, 14.275, 16.272], [-17.858, 15.048, 16.277], [-5.243, 13.943, 16.366], [-7.928, 14.706, 16.256], [-10.552, 15.378, 16.26], [-13.305, 16.244, 16.362], [-15.964, 16.974, 16.319], [-11.733, 10.782, 16.272], [-8.71, 17.406, 16.262], [-11.331, 18.168, 16.3], [-14.018, 18.925, 16.345], [-7.902, 8.857, 18.445], [-5.976, 10.799, 18.445], [-8.672, 11.575, 18.445], [-11.368, 12.352, 18.445], [-14.063, 13.128, 18.445], [-16.758, 13.905, 18.445], [-4.051, 12.74, 18.445], [-6.747, 13.517, 18.445], [-9.442, 14.293, 18.445], [-12.138, 15.07, 18.445], [-14.833, 15.846, 18.445], [-4.821, 15.458, 18.445], [-7.517, 16.235, 18.445], [-10.212, 17.011, 18.445], [-12.908, 17.788, 18.445], [-10.212, 11.187, 20.658], [-8.287, 13.128, 20.658], [-10.982, 13.905, 20.658], [-13.678, 14.682, 20.658], [-16.374, 15.458, 20.658], [-7.517, 10.41, 20.658], [-6.362, 15.07, 20.658], [-9.057, 15.846, 20.658], [-11.753, 16.623, 20.658], [-14.448, 17.4, 20.658], [-5.592, 12.352, 20.658], [-12.908, 11.964, 20.658], [-15.603, 12.74, 20.658], [-12.523, 19.341, 20.658], [-3.666, 14.293, 20.658]]}, "run_times": ["search of a film's placings with PET-MAD (120 atoms): 71 s on 16 vCPUs (AMD EPYC).", "r²SCAN+rVV10 relaxation of a slab, 5 runs (60 to 120 atoms): 29 to 912 s each on 16 vCPUs (AMD EPYC, Intel Xeon).", "r²SCAN+rVV10 levels of a slab (120 atoms): 69 s on 16 vCPUs (AMD EPYC)."]}